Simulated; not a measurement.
{"formula": "NH4MgPO4·6H2O", "space_group": "Pmn2_1", "property": "self-trapping of a carrier as a small polaron", "of": {"carrier": "electron"}, "method": {"name": "r²SCAN+rVV10 supercell at one k-point, searched from several distortions in PBEsol, with the carrier's self-interaction avoided by taking its energy from an orbital of the distorted, neutral cell and its forces from a run with a twentieth of it", "program": "VASP 6.6.1, with our DFT code for the permittivities", "known_error": "In 34 cases in oxides and halides, of which only three were free holes, it agreed with measurement on whether a carrier traps itself."}, "notes": ["Only a few of the crystal's bonds and sites were distorted, so a trap elsewhere isn't ruled out.", "The remaining notes are on the crystal's structure and ground state.", "In a crystal of molecules, the gap in r²SCAN+rVV10 was typically 35 to 45% narrower than by G₀W₀ in our tests."], "structure": {"cell": {"a": 6.902, "b": 6.049, "c": 11.128}, "sites": [["N", "2a", 0, 0.1217, 0.0003], ["H", "2a", 0, 0.1449, 0.0915], ["H", "2a", 0, 0.2709, 0.9529], ["H", "2a", 0, 0.678, 0.3959], ["H", "2a", 0, 0.7769, 0.5278], ["H", "4b", 0.1205, 0.0275, 0.9803], ["H", "4b", 0.1169, 0.5084, 0.2412], ["H", "4b", 0.1808, 0.877, 0.7166], ["H", "4b", 0.1798, 0.6673, 0.9331], ["H", "4b", 0.202, 0.2953, 0.5544], ["H", "4b", 0.2512, 0.1245, 0.7298], ["Mg", "2a", 0, 0.1289, 0.3613], ["P", "2a", 0, 0.499, 0.733], ["O", "2a", 0, 0.4469, 0.2819], ["O", "2a", 0, 0.5198, 0.8714], ["O", "2a", 0, 0.7314, 0.6752], ["O", "2a", 0, 0.8163, 0.4412], ["O", "4b", 0.1839, 0.3755, 0.6918], ["O", "4b", 0.2062, 0.0304, 0.2411], ["O", "4b", 0.2224, 0.235, 0.4718]], "relaxed_in": "r²SCAN+rVV10", "starting_structure": "a measured one from the Crystallography Open Database"}, "values": {"trapping_energy_eV": 0.0}, "ground_state": {"method": "r²SCAN+rVV10", "program": "our DFT code", "energy_above_hull_meV_per_atom": 0, "magnetic_order": "none"}, "notes_on_the_results": {"notes": ["The supercell has 116 atoms, and its images lie 9.2 Å apart. In that cell, at one mean-value k-point, away from Γ, VASP relaxed four starting distortions with PBEsol, in which none bound the electron, and then the likeliest of them with r²SCAN+rVV10. In r²SCAN+rVV10, at that k-point, the undistorted cell's lowest empty orbital is 67% on O, 16% on H and 12% on N, counting only what lies within spheres about the atoms, which would miss much of it if it is s-like.", "No self-trapped electron was found. From the likeliest starting structure it spread too far to count as localised in both functionals, even when the forces that it exerts on the atoms were artificially increased. So the trapping energy is given as 0. A large polaron, wider than the cell, isn't ruled out.", "A starting distortion around a single atom was calculated for H, and for no other element. A lower state may have been missed, since the starting structures covered three of the ten sites of H."]}, "run_times": {"this_property": ["Our DFT code, r²SCAN single point (58 atoms, 24 k-points): 25 s on 4 vCPUs (AMD EPYC).", "Our DFT code, r²SCAN single point (58 atoms, 90 k-points): 10 s on 16 vCPUs (AMD EPYC).", "Our DFT code, r²SCAN single point with band energies, 2 runs (58 atoms, 24 k-points): 16 s (bands at 58 k-points) and 23 s (bands at 14 k-points) on 16 vCPUs (AMD EPYC).", "Our DFT code, r²SCAN DFPT Γ-point phonons, permittivity and Born charges with their ground state (58 atoms, 24 k-points, further k-points of its own for the field's response): 4.7 min on 16 vCPUs (Intel Xeon)."]}}